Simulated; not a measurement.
{"formula": "BaYAgSe3", "space_group": "Cmcm", "property": "point defect", "of": {"defect": "K on Ba's site"}, "method": {"name": "HSE06 supercell at one k-point, with the atoms held where r²SCAN+rVV10 left them after a search in PBEsol, and corrected for its size", "program": "VASP 6.6.1, with our DFT code for the band gap and the permittivities, and pydefect 0.10.1 for the correction", "known_error": "Only two deep acceptors' levels were checked, which were 0.06 and 0.13 eV deeper than measured."}, "notes": ["Charges from +1 to −1 were calculated, in a supercell of 48 atoms whose images lie 9.5 Å apart. There, at one mean-value k-point, away from Γ, VASP relaxed six defect structures with PBEsol, and then, with r²SCAN+rVV10, the best at each charge that the defect held. A relaxation stops, often at its first step in the second functional, once it is predicted to gain under 4 meV more in the first or 8 meV in the second, and that gain is counted. One that runs out of steps may have up to 50 meV left. The size correction (after Kumagai and Oba) uses a static permittivity of 12.8 to 16.5 by axis.", "Only the nearest neighbours are listed, so longer bonds may be left out.", "A shallow level's depth isn't the hybrid's own, since the model takes its mass and permittivity from the study in r²SCAN.", "The remaining notes are on the crystal's structure and ground state.", "r²SCAN+rVV10 puts Cu's and Ag's filled d levels too high, so such a compound's gap is typically 0.6 to 1.1 eV too narrow, and can close."], "caution": "Some of these results are doubtful; see the notes after them.", "structure": {"cell": {"a": 4.253, "b": 14.098, "c": 10.678}, "sites": [["Ag", "4c", 0, 0.4682, 0.25], ["Ba", "4c", 0, 0.7503, 0.25], ["Y", "4a", 0, 0, 0], ["Se", "4c", 0, 0.0787, 0.25], ["Se", "8f", 0, 0.3629, 0.0494]], "relaxed_in": "r²SCAN+rVV10", "starting_structure": "a measured one from the Crystallography Open Database"}, "values": {"host_band_gap_eV": 2.07, "stable_charges": [0, -1], "transition_levels": [{"charges": "0/-1", "above_valence_band_eV": 0.03, "below_conduction_band_eV": 2.04, "kind": "shallow acceptor"}]}, "ground_state": {"method": "r²SCAN+rVV10", "program": "our DFT code", "energy_above_hull_meV_per_atom": 0, "magnetic_order": "none"}, "notes_on_the_results": {"notes": ["VASP then ran HSE06 on two of the defect's structures and on the perfect cell, with the atoms held. Those are the states that were stable in r²SCAN or might become so, and the hybrid hasn't tested any other charge. The valence-band top is the perfect cell's highest level, moved by r²SCAN's step from its k-point to the true top, and the gap of 2.1 eV is HSE06's by our DFT code.", "As the Fermi level rises through the gap, the defect's charge goes from 0 to −1. (0/−1) is shallow: no deeper state of its hole was found, and a hydrogen-like model with a calculated band mass of 0.52 free-electron masses binds it by roughly 0.031 eV. No positive state was found to be stable in the gap.", "Counting from the valence-band top, the study from r²SCAN+rVV10's energies, in the same gap, has (0/−1) shallow, about 0.031 eV from the valence-band top by a hydrogen-like model.", "At a charge of −1, it has 8 Se at 3.25 to 3.63 Å and 2 Ag at 3.71 Å, where Ba had 8 Se at 3.22 to 3.57 Å and 2 Ag at 3.74 Å.", "In HSE06 some of the charge is in a band at a charge of 0, so that state is left out.", "These further numbers aren't settled. A state at a charge of 0 isn't counted, since some of the charge is in a band. If it is counted, then by HSE06's own states, at 0 and −1, (0/−1) lies 0.01 eV above the valence-band top. The energy of so spread a hole depends on the cell. At its one k-point, the perfect crystal's highest filled level lies 0.24 eV below the valence-band top, and the hole gains up to 0.10 eV by exchange with itself."]}, "run_times": {"this_property": ["Our DFT code, r²SCAN single point, 2 runs (12 atoms): 15 s (48 k-points) and 25 s (144 k-points) on 4 vCPUs (AMD EPYC).", "Our DFT code, r²SCAN single point with band energies (12 atoms, 48 k-points, bands at 52 k-points): 10 s on 16 vCPUs (AMD EPYC).", "Our DFT code, r²SCAN single point with band energies, 2 runs (12 atoms): 11 s (48 k-points, bands at 8 k-points) and 13 s (81 k-points, bands at 4 k-points) on 4 vCPUs (AMD EPYC).", "Our DFT code, HSE06 single point (12 atoms, 48 k-points): 1.8 min on 16 vCPUs (AMD EPYC).", "Our DFT code, r²SCAN DFPT Γ-point phonons, permittivity and Born charges with their ground state (12 atoms, 81 k-points, further k-points of its own for the field's response): 76 s on 16 vCPUs (AMD EPYC).", "pydefect, finite-size charge corrections, 8 runs: 2 to 3 s each on 4 vCPUs, summing to 18 s.", "Its runs, timed or not, include those on the perfect crystal, and the semilocal search for the defect's structures."]}}